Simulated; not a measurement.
{"formula": "TaCoAl", "space_group": "P-62m", "property": "plasma frequency and Fermi velocity", "method": {"name": "r²SCAN", "program": "The DFT code and BoltzTraP2 26.3.1", "known_error": "In our tests on 28 metals, its plasma frequencies missed the measured ones by 13% in the median and were mostly too high, most of all in the magnets Fe and FeSn, at 1.7 and 2.6 times the measured."}, "notes": ["BoltzTraP2 interpolated the bands from 336 irreducible k-points. The sums over the Fermi surface are at 300 K, without spin–orbit coupling. The plasma frequency is Drude's, unscreened. All electrons are taken to have one mean free path λ, which isn't calculated. Correlations that make electrons heavier are left out.", "These are the figures of the magnetic order that is given, and can change much with that order.", "The remaining notes are on the crystal's structure and ground state.", "r²SCAN puts the magnetic metals Cr, Fe and Co too low in energy beside many of their compounds, so one that has been made can seem unstable, most of all where that element is among its competing phases.", "r²SCAN can give a metal moments that are too large, or that the real one lacks, and can choose the wrong order."], "caution": "Some of these results are doubtful; see the notes after them.", "values": {"plasma_frequency_eV": 1.05, "rms_fermi_velocity_1e5_m_per_s": 2.43, "resistivity_times_mean_free_path_1e-16_ohm_m2": 116, "lowest_plasma_frequency_eV": 0.99, "highest_plasma_frequency_eV": 1.08, "resistivity_times_mean_free_path_along_best_axis_1e-16_ohm_m2": 110, "resistivity_times_mean_free_path_along_worst_axis_1e-16_ohm_m2": 128, "spin_polarisation_of_current_percent": 94}, "structure": {"cell": {"a": 6.939, "c": 3.054}, "sites": [["Ta", "3f", 0.3908, 0, 0], ["Co", "1a", 0, 0, 0], ["Co", "2d", "1/3", "2/3", 0.5], ["Al", "3g", 0.7321, 0, 0.5]], "relaxed_in": "r²SCAN", "starting_structure": "a calculated one from the Alexandria database"}, "ground_state": {"method": "r²SCAN", "program": "dft", "energy_above_hull_meV_per_atom": 109, "magnetic_order": "ferromagnetic"}, "notes_on_the_results": {"notes": ["The plasma frequency is 1.08 eV in the ab plane and 0.99 along c, with a root mean square of 1.05.", "The resistivity times λ is 110 × 10⁻¹⁶ Ω m² in the ab plane and 128 along c, with a harmonic mean of 116.", "The mean plasma frequency is 1.03 eV for the majority spin and 0.18 eV for the minority spin, which add in squares. In these sums the two spins have 0.09 and 0.01 states per eV and atom, with root-mean-square velocities of 2.54 and 1.23 × 10⁵ m/s. With one relaxation time, the current's spin polarisation is 94%, in favour of the majority spin.", "In this method it has few carriers, whose number rests on a slight overlap of the bands, so these figures are only rough."]}, "run_times": {"this_property": ["r²SCAN single point with band energies, 5 runs (9 atoms, 784 k-points, spin-polarised): from 11 s (bands at 64 k-points) to 28 s (bands at 320 k-points) on 16 vCPUs (AMD EPYC), summing to 1.7 min.", "BoltzTraP2, band interpolation and Boltzmann transport, 3 runs (9 atoms, 9 bands): from 5 s (64 irreducible k-points) to 8 s (336 irreducible k-points) on 4 vCPUs (AMD EPYC), summing to 19 s.", "Together these used 28 vCPU-minutes."]}}